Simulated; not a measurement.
{"formula": "Mn8N", "space_group": "I4/mmm", "property": "phonon-limited electrical resistivity", "method": {"name": "An attempt at harmonic phonons and their coupling to each spin's electrons by linear response in PBEsol, without spin–orbit coupling, and then at the Boltzmann equation with the spins held as they came out, whose result our own script scales to the converged plasma energies", "program": "dft"}, "notes": ["Magnons and disorder of the spins are left out. They add to the resistivity and mix the two spins' currents, the more so the nearer the ordering temperature is, which isn't calculated here.", "These numbers are for spins that are held in order, which can itself make directions differ. If the real crystal orders only below 300 K, or not at all, then at 300 K its current isn't polarised, and any disordered moments may scatter more than the phonons do.", "It's in PBEsol since we don't run r²SCAN's linear response on magnets.", "The remaining notes are on the crystal's structure and ground state.", "r²SCAN can give a metal moments that are too large, or that the real one lacks, and can choose the wrong order.", "r²SCAN's large moments on Mn made several metals' volumes over 5% too large in our tests."], "caution": "Some of these results are doubtful; see the notes after them.", "structure": {"cell": {"a": 6.128, "c": 6.517}, "sites": [["Mn", "4d", 0, 0.5, 0.25], ["Mn", "4e", 0, 0, 0.2977], ["Mn", "8h", 0.2362, 0.2362, 0], ["N", "2a", 0, 0, 0]], "relaxed_in": "r²SCAN", "starting_structure": "a guess, made by putting other elements into another crystal's structure, and relaxing or resizing it with learned potentials"}, "values": {"resistivity_300K_microohm_cm": null}, "ground_state": {"method": "r²SCAN", "program": "dft", "energy_above_hull_meV_per_atom": 14, "magnetic_order": "ferrimagnetic"}, "notes_on_the_results": {"notes": ["No value is given. PBEsol loses or turns 78% of its moments, so the response would be of another state than the ground state's. Either state may be the real one.", "PBEsol relaxes it to a rather different crystal. The run's numbers follow all the same. They may be far off.", "The DFT code relaxed the crystal again in PBEsol, starting from the ground state's magnetic order, where its volume is 25.9% smaller, its cell's proportions change by 33%, its atoms move by up to 0.24 Å and its space group becomes Fm-3m. The moments within its atoms' spheres are 71% below the ground state's, and its net moment is 0.28 μB per formula unit, against the ground state's 0.25. Linear response gave its harmonic phonons and their coupling to each spin's electrons, on a mesh that stands for a supercell 12 Å wide.", "With the spins held as they came out, the Boltzmann equation gives a perfect crystal 48.2 μΩ cm from phonons at 300 K. The mean free path, weighted by the current, is 3.62 nm.", "Carriers, in PBEsol: those of one spin have a plasma energy of 2.08 eV and 0.20 states per eV per atom, with λ = 0.32 and λ_tr = 0.35. Those of the other have a plasma energy of 2.55 eV and 0.54 states per eV per atom, with λ = 0.80 and λ_tr = 0.76. λ_tr counts each collision by how much it turns the current.", "By Ziman's formula, each spin's conductivity goes as its plasma energy squared over λ_tr. If only phonons scatter, and no collision flips a spin, the current's spin polarisation is then 20% in size, and has no sign, since neither spin is clearly the majority.", "By Drude's formula, the resistivity is scaled from the plasma energies on the Fermi surface's mesh to the converged ones. On half as many points along each axis of that mesh, it differs by 7%. For a spin that carries much of the current, the density of states on the mesh for the Fermi surface is 3% above the converged one, so λ is probably about as much too high. The phonons' own mesh wasn't refined. At q = (0.5, 0.5, 0.5) in the reciprocal axes of the cell that it relaxes to, in another space group, where a distortion would double the primitive cell, the phonons are merely interpolated, so an instability there could be missed.", "The remaining notes are on the crystal's structure and ground state.", "The crystal's relaxation moved far from the starting structure.", "The crystal's relaxation began in space group Fm-3m with 9 atoms in the primitive cell, and didn't keep that symmetry.", "Against the structure on which the magnetic orders were first compared, the lowest one's relaxation strains the crystal by up to 17.3% and shifts atoms by up to 0.35 Å."], "on_the_method": {"known_error": "It leaves out magnons and disorder of the spins, and in our tests it gave 0.24 to 0.79 times the measured resistivities of seven magnets that are ordered at 300 K, and Fe's current a polarisation of 21%, against 77% measured in a film (arXiv:2412.20531). Those runs had passed the checks that this one failed."}}, "run_times": {"this_property": ["PBEsol single point, 2 runs (9 atoms, spin-polarised): 8 s (72 k-points) and 9 s (1,024 k-points) on 4 vCPUs (AMD EPYC).", "PBEsol relaxation (9 atoms, 7×7×7 k-mesh, spin-polarised, 12 steps): 9 s on 16 vCPUs (AMD EPYC).", "PBEsol relaxation (9 atoms, 432 k-points, spin-polarised, 6 steps): 25 s on 4 vCPUs (AMD EPYC).", "PBEsol DFPT electron–phonon coupling with its ground state and Boltzmann resistivity (9 atoms, 432 k-points, 16-point q-mesh, 8,192-point fine k- and q-mesh, spin-polarised): 26 min on 60 vCPUs (Intel Xeon).", "Together these used 26 vCPU-hours."]}}